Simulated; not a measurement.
{"formula": "Ni5Ir3", "space_group": "P4/mmm", "property": "Bader charges", "method": {"name": "r²SCAN, with Bader's analysis of the density", "program": "our DFT code", "known_error": "In our tests on over 100 crystals, our DFT code's and VASP's mean charges of an element differed by 0.01 e in the median, and by about 0.3 e at most, in perchlorates, where our DFT code's match a calculation with all the electrons."}, "notes": ["Sites are numbered by element in the order of the structure's list, and are given only where an element's atoms differ by 0.05 e or more.", "A Bader charge is not an oxidation state: in a salt it's usually smaller, and in an alloy it also counts how the atoms share the space.", "Our own script averages the atoms' charges, and gives any maximum of the density on a bond between two like atoms of a non-metal or metalloid to those atoms.", "Electrons between the atoms, as in an electride, count as an atom's unless the density has a maximum there.", "The values leave out spin–orbit coupling.", "The remaining notes are on the crystal's structure and ground state.", "r²SCAN can give a metal moments that are too large, or that the real one lacks, and can choose the wrong order."], "structure": {"cell": {"a": 2.657, "c": 13.689}, "sites": [["Ni", "1a", 0, 0, 0], ["Ni", "2g", 0, 0, 0.2294], ["Ni", "2h", 0.5, 0.5, 0.1137], ["Ir", "1b", 0, 0, 0.5], ["Ir", "2h", 0.5, 0.5, 0.3585]], "relaxed_in": "r²SCAN", "starting_structure": "a calculated one from the Alexandria database"}, "values": {"mean_charges_e": {"Ni": 0.06, "Ir": -0.1}, "charges_of_unlike_sites_e": {"Ni1": 0.01, "Ni2": 0.15, "Ni3": 0.0, "Ir1": 0.03, "Ir2": -0.16}, "mean_basin_volumes_Å3": {"Ni": 10.8, "Ir": 14.3}}, "ground_state": {"method": "r²SCAN", "program": "our DFT code", "energy_above_hull_meV_per_atom": 75, "magnetic_order": "ferromagnetic"}, "run_times": {"this_property": ["Our DFT code, r²SCAN single point with Bader charges (8 atoms, 900 k-points, spin-polarised): 2.1 min on 4 vCPUs (AMD EPYC)."]}}